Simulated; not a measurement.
{"formula": "ZnNi5Se8", "space_group": "F-43m", "property": "plasma frequency and Fermi velocity", "method": {"name": "r²SCAN", "program": "The DFT code and BoltzTraP2 26.3.1", "known_error": "In our tests on 28 metals, its plasma frequencies missed the measured ones by 13% in the median and were mostly too high, most of all in the magnets Fe and FeSn, at 1.7 and 2.6 times the measured."}, "notes": ["BoltzTraP2 interpolated the bands from 84 irreducible k-points. The sums over the Fermi surface are at 300 K, without spin–orbit coupling. The plasma frequency is Drude's, unscreened. All electrons are taken to have one mean free path λ, which isn't calculated. Correlations that make electrons heavier are left out.", "These are the figures of the magnetic order that is given, and can change much with that order.", "The remaining notes are on the crystal's structure and ground state.", "Without a U, r²SCAN can turn an insulating sulfide or selenide with moments into a metal, as r²SCAN did GaV₄S₈ in our tests, though most such metals had no gap in HSE06 either.", "r²SCAN can give a metal moments that are too large, or that the real one lacks, and can choose the wrong order."], "values": {"plasma_frequency_eV": 2.3, "rms_fermi_velocity_1e5_m_per_s": 2.91, "resistivity_times_mean_free_path_1e-16_ohm_m2": 29.8, "spin_polarisation_of_current_percent": 86}, "structure": {"cell": {"a": 10.124}, "sites": [["Zn", "4a", 0, 0, 0], ["Ni", "4c", 0.25, 0.25, 0.25], ["Ni", "16e", 0.624, 0.624, 0.624], ["Se", "16e", 0.3838, 0.3838, 0.3838], ["Se", "16e", 0.863, 0.863, 0.863]], "relaxed_in": "r²SCAN", "starting_structure": "a calculated one from the Alexandria database"}, "ground_state": {"method": "r²SCAN", "program": "dft", "energy_above_hull_meV_per_atom": 46, "magnetic_order": "ferrimagnetic"}, "notes_on_the_results": {"notes": ["The mean plasma frequency is 2.21 eV for the majority spin and 0.62 eV for the minority spin, which add in squares. In these sums the two spins have 0.38 and 0.06 states per eV and atom, with root-mean-square velocities of 3.01 and 2.13 × 10⁵ m/s. With one relaxation time, the current's spin polarisation is 86%, in favour of the majority spin."]}, "run_times": {"this_property": ["r²SCAN single point with band energies, 5 runs (14 atoms, 7×7×7 k-mesh, spin-polarised): from 18 s (bands at 35 k-points) to 2.8 min (bands at 320 k-points) on 16 vCPUs, summing to 5.1 min.", "BoltzTraP2, band interpolation and Boltzmann transport, 3 runs (14 atoms, 16 bands): from 4 s (35 irreducible k-points) to 5 s (84 irreducible k-points) on 4 vCPUs (AMD EPYC), summing to 14 s.", "Together these used 82 vCPU-minutes."]}}